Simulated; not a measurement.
{"formula": "SrCoRuO5", "space_group": "C2/c", "property": "Bader charges", "method": {"name": "r²SCAN+U (U = 2.3 eV on Co), with Bader's analysis of the density", "program": "our DFT code", "known_error": "In our tests on over 100 crystals, our DFT code's and VASP's mean charges of an element differed by 0.01 e in the median, and by about 0.3 e at most, in perchlorates, where our DFT code's match a calculation with all the electrons."}, "notes": ["Sites are numbered by element in the order of the structure's list, and are given only where an element's atoms differ by 0.05 e or more.", "A Bader charge is not an oxidation state: in a salt it's usually smaller, and in an alloy it also counts how the atoms share the space.", "Our own script averages the atoms' charges, and gives any maximum of the density on a bond between two like atoms of a non-metal or metalloid to those atoms.", "The remaining notes are on the crystal's structure and ground state.", "r²SCAN+U can choose the wrong magnetic order, or give one to a crystal that really has none."], "caution": "The crystal's structure or ground state is in some doubt; see the notes after the results.", "structure": {"cell": {"a": 6.588, "b": 9.244, "c": 7.278, "beta": 111.84}, "sites": [["Sr", "4e", 0, 0.3326, 0.25], ["Co", "4e", 0, 0.6835, 0.25], ["Ru", "4a", 0, 0, 0], ["O", "4e", 0, 0.0677, 0.25], ["O", "8f", 0.094, 0.1935, 0.598], ["O", "8f", 0.1954, 0.4408, 0.9267]], "relaxed_in": "r²SCAN+U (U = 2.3 eV on Co)", "starting_structure": "a calculated one from the Alexandria database"}, "values": {"mean_charges_e": {"Sr": 1.66, "Co": 1.61, "Ru": 2.19, "O": -1.09}, "charges_of_unlike_sites_e": {"O1": -1.02, "O2": -1.12, "O3": -1.1}, "mean_basin_volumes_Å3": {"Sr": 16.3, "Co": 9.8, "Ru": 9.7, "O": 13.4}}, "ground_state": {"method": "r²SCAN+U", "program": "our DFT code", "energy_above_hull_meV_per_atom": 37, "magnetic_order": "ferrimagnetic"}, "notes_on_the_results": {"notes": ["The remaining notes are on the crystal's structure and ground state.", "The crystal has moments on Ru, which has no U, and in our tests on such compounds the gap in r²SCAN+U was typically a third of HSE06's.", "The ground state leaves out spin–orbit coupling, which is strong on Ru, and can change or remove the moments, and with them the order and any gap."]}, "run_times": {"this_property": ["Our DFT code, r²SCAN+U single point with Bader charges (16 atoms, 192 k-points, spin-polarised): 39 s on 16 vCPUs (AMD EPYC)."]}}